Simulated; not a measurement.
{"formula": "LiTlGa2Cl8", "space_group": "R-3", "property": "spin–orbit splittings at the band edges", "method": {"name": "r²SCAN with spin–orbit coupling", "program": "dft", "known_error": "In our tests on 11 semiconductors with no atom heavier than tellurium, r²SCAN's split-off energies were typically 5% under the measured ones (in Carrier and Wei, arXiv:cond-mat/0403409), while its gaps are usually too narrow, and its spin splittings have had only one test against measurement (Sakano et al., arXiv:1205.3005)."}, "notes": ["The bands, and so the gap, were made self-consistent with spin–orbit coupling, with no atom moved.", "The crystal has an inversion, which with time reversal keeps every level twofold, so no band's spins are split.", "Coordinates of k are in the reciprocal axes of the conventional cell.", "The remaining notes are on the crystal's structure and ground state.", "Without spin–orbit coupling, the gap in r²SCAN+rVV10 of a halide of Tl or Pb is typically about 10% too narrow.", "With spin–orbit coupling a gap in r²SCAN+rVV10 is usually too narrow, so it needn't be nearer the real one than the gap without."], "structure": {"cell": {"a": 6.198, "c": 26.451}, "sites": [["Li", "3a", 0, 0, 0], ["Tl", "3b", 0, 0, 0.5], ["Ga", "6c", 0, 0, 0.2518], ["Cl", "6c", 0, 0, 0.1693], ["Cl", "18f", -0.0067, 0.3333, 0.7237]], "relaxed_in": "r²SCAN+rVV10", "starting_structure": "a calculated one from the Alexandria database"}, "values": {"r²SCAN_gap_without_the_coupling_eV": 5.35, "r²SCAN_gap_with_the_coupling_eV": 5.07, "valence_top_at": "zone-boundary point k = (0.5, 0, 0.5)", "conduction_bottom_at": "zone-boundary point k = (0, 0, 1.5)", "valence_spin_splitting_meV": 0, "valence_spin_splitting_coefficient_α_eV_Å": 0, "conduction_spin_splitting_meV": 0, "conduction_spin_splitting_coefficient_α_eV_Å": 0}, "ground_state": {"method": "r²SCAN+rVV10", "program": "dft", "energy_above_hull_meV_per_atom": 0, "magnetic_order": "none"}, "notes_on_the_results": {"notes": ["Without the coupling, neither edge is a threefold level that lies clear of the other bands, so no split-off energy is given."]}, "run_times": {"this_property": ["r²SCAN single point, 2 runs (12 atoms): 9 s (32 k-points) and 21 s (196 k-points) on 4 vCPUs (Intel Xeon).", "r²SCAN single point with band energies, 2 runs (12 atoms, 32 k-points): 21 s (bands at 25 k-points) and 34 s (bands at 51 k-points) on 4 vCPUs (Intel Xeon).", "r²SCAN+SOC single point with band energies (12 atoms, 32 k-points, with a search for the band edges over many further k-points): 12 s on 16 vCPUs (Intel Xeon).", "Together these used 8.9 vCPU-minutes."]}}